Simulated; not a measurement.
{"formula": "AgAuTe4", "space_group": "P2/c", "property": "the optical frequencies, with the atoms that move in each", "method": {"name": "lattice dynamics at Γ, starting from the crystal as relaxed in HSE06", "program": "our DFT code", "as_run": ["Our DFT code calculated the vibrations at Γ by perturbation theory in HSE06, for the relaxed crystal. The force constants come from a coarser k-mesh than usual, on which soft polar vibrations come out too soft."], "in_general": "The harmonic frequencies at the zone centre of the primitive cell are calculated in the ground state's own method and magnetic order, for a metal or an insulator. They leave out the longitudinal shift, anharmonicity and the rest of the zone, so they can't show that a crystal is stable. Against 15 or more crystals' measurements, r²SCAN's and HSE06's highest frequency was typically 2 or 3% off, more if soft. Our DFT code gives the force constants, or VASP the forces on displaced atoms, from which our own scripts take them. The scripts impose the crystal's symmetry and the acoustic sum rule, and find the modes."}, "caution": "Some of these results are doubtful; see the notes after them.", "structure": {"cell": {"a": 9.018, "b": 4.657, "c": 10.143, "beta": 123.8}, "sites": [["Ag", "2e", 0, 0.0416, 0.25], ["Au", "2b", 0.5, 0.5, 0], ["Te", "4g", 0.2089, 0.4634, 0.2052], ["Te", "4g", 0.3061, 0.1176, 0.0423]], "relaxed_in": "HSE06", "starting_structure": "a measured one from the Crystallography Open Database"}, "values": {"lowest_optical_vibration_at_Γ_in_cm⁻¹": null, "highest_vibration_at_Γ_without_the_longitudinal_shift_in_cm⁻¹": null}, "notes_on_the_results": {"notes": ["Our DFT code calculated the vibrations at Γ by perturbation theory in HSE06, for the relaxed crystal. The force constants come from a coarser k-mesh than usual, on which soft polar vibrations come out too soft.", "This tool's values are printed only as calculated, and are too unsure to count as results. It has a soft vibration that may be polar, which may need a finer k-mesh than is used for a cell of this size.", "Optical vibrations at Γ in cm⁻¹, each with the element that has the largest share of its kinetic energy: 41 (87% Te), 45 (78% Ag), 47 (48% Te), 49 (82% Ag), 50 (52% Te), 53 (38% Ag), 53 (58% Ag), 57 (100% Te), 60 (71% Te), 62 (58% Te), 68 (59% Au), 73 (38% Te), 74 (52% Te), 88 (83% Te), 89 (83% Te), 99 (80% Te), 101 (96% Te), 102 (67% Te), 117 (87% Te), 117 (99% Te), 123 (99% Te), 133 (100% Te), 134 (88% Te), 137 (51% Ag), 145 (68% Te), 162 (64% Te), 165 (87% Te), 166 (99% Te), 170 (56% Te), 170 (100% Te), 174 (86% Te), 180 (53% Te), 180 (53% Au).", "Each element's frequency in cm⁻¹, if one of its atoms moved in every primitive cell, all in step, with the other atoms held, as a root mean square over sites and directions: Ag 80, Au 114 and Te 116. The root mean square of all the frequencies at Γ, with the three acoustic ones as zero, is 111 cm⁻¹."]}, "run_times": {"this_calculation": ["Our DFT code, HSE06 DFPT Γ-point phonons with their ground state (12 atoms, 12 k-points): 9.5 min on 16 vCPUs (Intel Xeon)."]}}